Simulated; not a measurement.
{"property": "capture of carriers at a defect's level", "host": "monoclinic HfO₂", "formula": "HfO2", "space_group": "P2_1/c", "defect": "C on a site of O next to Sc on a site of Hf", "symbol": "C_O–Sc_Hf", "level": "(+2/+1)", "lies_on": "site 2 of O's 2 kinds (3 Hf at a mean 2.08 Å in the crystal)", "method": "Every value is calculated by DFT, and not measured, in our plane-wave PAW DFT code. Each is under its method's name: the screened hybrid HSE06; DD-r²SCAN, which is r²SCAN with a share of 1/ε∞ = 0.22 of unscreened exact exchange; the middle-range hybrid HISS; or plain r²SCAN, whose gap is too narrow. The cell has 144 sites, on r²SCAN's lattice, with one mean-value k-point and smooth cutoffs centred on 510 eV (HSE06 and HISS) and 540 eV (DD-r²SCAN and r²SCAN). Each charge's start came from a search of many sites, shapes and spins in r²SCAN and HSE06, on an earlier build. HSE06 relaxed those starts. To find two states that a downhill path joins, one charge's structure is then given the other charge and relaxed. Each method relaxed both states at those spins, and followed each along the line through the minima, with closed shells kept unpolarised. Lower electronic states were searched for at both minima's structures, and not at the other points. The points take a looser SCF tolerance than the default, which moved a test's energy by under 0.2 meV. Where the carrier leaves its orbital on the defect, the difference of the two curves is extended as a straight line. Levels have Kumagai and Oba's correction (Phys. Rev. B 89, 195205), and count from that method's own band edges. The ions beyond the cell are added, as a second vibration that a point charge displaces, to the relaxation energies, Huang–Rhys factors, light, barriers and cross-sections. Cross-sections follow Alkauskas, Yan and Van de Walle (Phys. Rev. B 90, 075202), on each method's anharmonic curves. All take HSE06's electron–phonon coupling with the bands within 26 meV of the edge, uncorrected for the cell's charge, and a point charge's Sommerfeld factor at HSE06's harmonic mean mass. That analysis is by our own code. There is no spin–orbit coupling, dispersion term, vibrational entropy or narrowing of the gap by vibrations.", "lab_check": {"result": "This kind missed most of the marks that were set before it was compared with measurements. Only its levels passed. The figures are HSE06's, mostly for Si, Ge and GaN, and no gate oxide or silicon nitride was checked.", "levels": "Passed in HSE06 and DD-r²SCAN, and missed in the other two. 55 of 57 were found, and missed by 0.13 eV on average (10% of the gap), and by up to 0.67. DD-r²SCAN's missed by 0.13, HISS's by 0.18 and r²SCAN's by 0.28. Differences within a host missed by 0.14 eV, which is 90% of their mean size, though those over 0.2 eV had the right sign in 93% of pairs. The only three in oxides (Ga₂O₃ and ZnO) were all about 0.4 eV too shallow (34 to 71% of their depth). HSE06's gaps of GaN and AlN are 8% too narrow, and the other hybrids' 5 to 16% too wide. Oxides' gaps may be further off.", "relaxation_energies": "Missed. 20 were too large by 0.17 eV on average (53% of the measured mean), as an offset and not a factor, and the other hybrids' were larger still. In GaN about 0.07 eV of that comes from how the measured ones are defined. Changes within a host were good to 28%, and those over 0.1 eV had the right sign in 96% of pairs. Ten phonon energies were 37% too low, largely as they leave out the ions beyond the cell.", "light": "Missed. All 16 energies were too low, by 0.45 eV on average (17%; DD-r²SCAN's missed by 12% and HISS's by 11%) and by up to 1.3 in ZnO, though changes over 0.2 eV within a host all had the right sign. Ten widths in GaN were within 11% on average, but their order was unreliable.", "cross_sections": "Missed badly. 30 of 44 got a value. The 16 that release under three times their relaxation energy were off by a median factor of 10, and by up to 10⁵. The other 14 were off by a median factor of about 6,000, and by up to 10¹⁰ or more, nearly all too low, as were all 7 at attractive centres.", "barriers": "Missed. The cross-sections' own had a value for only 11, which missed by 0.02 eV on average, or as much as their size. Of the 16 classical barriers on the curves, 8 were under 0.1 eV, and the rest were 0.12 to 2.3 eV. So a high barrier or a small cross-section here doesn't show that the real capture is slow."}, "known_error": "A random sample, of 69 levels of 25 defects, was repeated in HSE06 in a cell about twice as large, at one k-point. In gaps over 2 eV the levels moved by 0.3% of the gap on average, the relaxation energies by 1.5% of their mean and the barriers by 5% of theirs. In narrower gaps those were 1.3%, 7% and 27%, the last mostly in a few cases. Cross-sections typically moved under twofold, but at worst by over 10⁵ (in Ge). By the later, fuller set of those repeats, about one in nine distances between the minima, and one in seven Huang–Rhys factors, moved by 10% or more. Searching 26 crossings in all coordinates changed their barriers by about 20% of their mean, and lowered 5 by over 0.1 eV. In a small cell, VASP's HSE06 repeated 172 sums of the two relaxation energies to 0.3% of their mean in the wider gaps, and to 0.5% in the narrower. In one more it ended in another electronic state, and was 55% higher. A barrier that rests on an extended curve is rough. Searching 61 defects again, with three times the random moves, found a lower state at 7 of their 183 stable charges (4%).", "definitions": "Q is the mass-weighted distance along the straight line from the higher charge's minimum (x = 0) to the lower's (x = 1). A charge's relaxation energy is its energy at the other's structure above its own minimum. Its phonon energy is from the cell's curvature along Q about that minimum, and its Huang–Rhys factor counts the phonons in its relaxation. A barrier on the curves is the least classical energy at which the two states meet, with the carrier at its band's edge. Tunnelling or a crossing off the line can make a real activation energy far lower, and a repulsive centre's field adds to it. Marcus's is (released − λ)²/4λ, for the mean relaxation energy λ, where the two are within twofold. A capture is inverted if it releases more than the final charge's relaxation energy. Light's energies are vertical ones, between the level and that band's edge. They're given where they lie in the gap and both charges keep the carrier on the defect, and don't show that it glows. A width is at half height, for a Gaussian. It takes one vibration along the line for all those in the cell, and so is narrower than they would give wherever soft and stiff ones both take part. A cross-section is for direct capture by many phonons alone, into one final structure, and is the coefficient over √(3kT/m), with the density-of-states mass. It leaves out capture through excited or hydrogen-like states, other vibrations, Auger capture and light, so a real one can be far larger. The carrier is taken to be in its band, though many oxides trap holes by themselves. A host's atom between the sites, with an empty site beside it, has sometimes just swung aside by about 1 Å, with its bonds whole. A small v is a vacancy.", "notes_with_values_in_HSE06_unless_they_name_another_method": ["In this host HSE06 traps a hole with no defect, about 0.11 eV from its band's edge. So a defect binds one only by as much as its level is deeper than that.", "Some of these results are doubtful; see the notes after them."], "band_gap_eV": {"HSE06": 5.72, "DD-r²SCAN": 6.58, "HISS": 6.58, "r²SCAN": 4.59}, "level_above_valence_band_eV": {"HSE06": 2.77, "DD-r²SCAN": 3.13, "HISS": 3.28, "r²SCAN": 1.99}, "distance_between_the_minima_u½Å": {"HSE06": 2.7, "DD-r²SCAN": 2.7, "HISS": 2.71, "r²SCAN": 2.66}, "longest_move_of_an_atom_Å": {"HSE06": 0.28, "DD-r²SCAN": 0.26, "HISS": 0.27, "r²SCAN": 0.26}, "part_of_each_relaxation_energy_from_ions_beyond_the_cell_eV": 0.28, "states": [{"charge": 2, "net_spin_μB": 1, "structure_in_HSE06": "One C lies between the sites, with 1 O at 1.21 Å, 1 Sc at 2.39 Å and 2 Hf at 2.44 to 2.82 Å. One Sc lies 0.36 Å from a 7-fold site of Hf, with 6 O at 2.02 to 2.22 Å and 1 C at 2.39 Å. A 3-fold site of O is empty, 1.03 Å from the C and 2.31 Å from the Sc. Those two atoms are 2.39 Å apart.", "relaxation_energy_eV": {"HSE06": 1.41, "DD-r²SCAN": 1.47, "HISS": 1.55, "r²SCAN": 1.28}, "phonon_energy_meV": {"HSE06": 37, "DD-r²SCAN": 38, "HISS": 39, "r²SCAN": 36}, "Huang_Rhys_factor": {"HSE06": 34.0, "DD-r²SCAN": 34.0, "HISS": 36.0, "r²SCAN": 31.0}}, {"charge": 1, "net_spin_μB": 2, "structure_in_HSE06": "One C lies 0.89 Å from a 3-fold site of O, with 1 O at 1.31 Å, 1 Sc at 2.31 Å and 2 Hf at 2.44 to 2.46 Å. One Sc lies 0.30 Å from a 7-fold site of Hf, with 6 O at 2.06 to 2.18 Å and 1 C at 2.31 Å. Those two atoms are 2.31 Å apart.", "relaxation_energy_eV": {"HSE06": 1.49, "DD-r²SCAN": 1.52, "HISS": 1.59, "r²SCAN": 1.38}, "phonon_energy_meV": {"HSE06": 38, "DD-r²SCAN": 38, "HISS": 39, "r²SCAN": 37}, "Huang_Rhys_factor": {"HSE06": 35.0, "DD-r²SCAN": 36.0, "HISS": 37.0, "r²SCAN": 33.0}}], "electron_capture": {"reaction": "C_O–Sc_Hf(+2) + e⁻ → C_O–Sc_Hf(+1)", "centre": "attractive", "energy_released_eV": {"HSE06": 2.95, "DD-r²SCAN": 3.45, "HISS": 3.3, "r²SCAN": 2.6}, "barrier_rests_on_an_extended_curve_in": "HSE06 and r²SCAN", "Marcus's_barrier_eV": {"HSE06": 0.39, "DD-r²SCAN": 0.64, "HISS": 0.48, "r²SCAN": 0.3}, "emitted_light_eV": {"HSE06": 1.46, "DD-r²SCAN": 1.93, "HISS": 1.71, "r²SCAN": 1.22}, "its_width_at_0_K_eV": {"HSE06": 0.61, "DD-r²SCAN": 0.62, "HISS": 0.63, "r²SCAN": 0.59}, "absorbed_light_that_frees_the_carrier_eV": {"HSE06": 4.36, "DD-r²SCAN": 4.91, "HISS": 4.85, "r²SCAN": 3.88}, "doubts_on_the_cross_section": "With the coupling at C_O–Sc_Hf(+2) instead, HSE06 gives 2.2e-18 cm². An attractive centre often captures much faster through its hydrogen-like states.", "direct_multiphonon_cross_section_at_300_K_cm²": {"HSE06": 2.7e-20, "DD-r²SCAN": 5.2e-23, "HISS": 1.7e-21, "r²SCAN": 2.6e-19}, "its_range_among_the_hybrids_in_decades": 2.7, "in_HSE06": {"coupling_eV_per_u½Å": 0.0009, "coupling_taken_at": "C_O–Sc_Hf(+1)", "Sommerfeld_factor_at_300_K": 21.0, "coefficient_at_300_K_cm³_per_s": 2.5e-13, "cross_section_cm²": {"150 K": 7.7e-21, "450 K": 1.1e-19}, "its_activation_energy_near_300_K_eV": 0.08}}, "hole_capture": {"reaction": "C_O–Sc_Hf(+1) + h⁺ → C_O–Sc_Hf(+2)", "centre": "repulsive", "energy_released_eV": {"HSE06": 2.77, "DD-r²SCAN": 3.13, "HISS": 3.28, "r²SCAN": 1.99}, "Marcus's_barrier_eV": {"HSE06": 0.3, "DD-r²SCAN": 0.45, "HISS": 0.47, "r²SCAN": 0.08}, "emitted_light_eV": {"HSE06": 1.36, "DD-r²SCAN": 1.67, "HISS": 1.73, "r²SCAN": 0.7}, "its_width_at_0_K_eV": {"HSE06": 0.58, "DD-r²SCAN": 0.59, "HISS": 0.62, "r²SCAN": 0.54}, "absorbed_light_that_frees_the_carrier_eV": {"HSE06": 4.26, "DD-r²SCAN": 4.65, "HISS": 4.86, "r²SCAN": 3.37}, "doubts_on_the_cross_section": "The coupling along the line is very weak, as it is where symmetry forbids it, so other vibrations, or a band just past the edge, may carry the capture. With the coupling at C_O–Sc_Hf(+1) instead, HSE06 gives under 1e-24 cm².", "direct_multiphonon_cross_section_at_300_K_cm²": {"HSE06": 3.1e-23, "DD-r²SCAN": "under 1e-24", "HISS": "under 1e-24", "r²SCAN": 1.9e-20}, "in_HSE06": {"coupling_eV_per_u½Å": 0.003, "coupling_taken_at": "C_O–Sc_Hf(+2)", "Sommerfeld_factor_at_300_K": 0.0014, "coefficient_at_300_K_cm³_per_s": 2.1e-16, "cross_section_cm²": {"150 K": "under 1e-24", "450 K": 3.8e-22}, "its_activation_energy_near_300_K_eV": 0.15}}, "agreement_between_methods": {"the_level_lies": {"in the gap's lower half": "HSE06, DD-r²SCAN, HISS and r²SCAN"}, "the_lower_barrier_on_the_curves_is": {"neither, within 0.05 eV or both too high": "HSE06 and HISS", "the hole's": "DD-r²SCAN and r²SCAN"}, "the_electron's_capture_is": {"inverted": "HSE06, DD-r²SCAN, HISS and r²SCAN"}, "the_hole's_capture_is": {"inverted": "HSE06, DD-r²SCAN, HISS and r²SCAN"}, "range_of_λ_among_the_hybrids_as_percent_of_its_mean": 8}, "atoms_in_HSE06": {"orbital_that_takes_the_carrier": "By Löwdin's projections at x = 0.5 and one k-point, which can make like atoms differ, it has 51% on C1 (mostly p), 16% on O1 (mostly p), 10% on Hf2 (mostly d) and 5% on O7 (mostly p), and 1% on the half of the atoms that is furthest from the defect.", "bonds_and_near_distances_that_change_most_Å_from_+2_to_+1": ["Hf2–C1 2.820 → 2.457", "O1–Hf3 2.503 → 2.323", "O1–C1 1.214 → 1.307", "C1–Sc1 2.394 → 2.307", "O9–Hf4 2.258 → 2.176", "Hf2–O11 2.200 → 2.268"], "columns": "atom | place at x = 0, in Å from the defect's middle | move to x = 1, in Å | moments at x = 0 and 1, in μB | Bader charges likewise", "nearest_atoms": ["C1 | -0.84 0.10 0.44 | -0.03 0.05 -0.28 | 0.48 0.96 | 0.51 -0.04", "Sc1 | 1.45 0.46 -0.13 | -0.06 0.01 0.02 | 0.10 0.14 | 2.10 2.10", "O1 | -0.44 1.21 0.74 | -0.04 0.11 -0.13 | 0.18 0.30 | -1.32 -1.31", "O2 | 2.78 1.67 -1.06 | -0.01 0.00 0.01 | 0.01 0.01 | -1.39 -1.40", "O3 | 2.26 -1.05 -1.27 | -0.01 0.00 0.02 | 0.00 0.00 | -1.39 -1.40", "O4 | 1.83 -0.96 1.37 | -0.01 0.00 0.02 | 0.01 0.01 | -1.40 -1.40", "O5 | 0.35 1.16 -1.79 | 0.05 0.01 -0.10 | 0.01 0.03 | -1.38 -1.36", "Hf1 | -1.85 -2.12 0.47 | 0.03 0.04 0.00 | 0.04 0.09 | 2.74 2.73", "O6 | 2.12 1.62 1.57 | 0.02 -0.01 0.00 | 0.01 0.01 | -1.41 -1.41", "Hf2 | -1.36 0.17 -2.33 | 0.02 0.00 0.09 | 0.02 0.15 | 2.75 2.70", "O7 | -1.00 -1.34 2.26 | -0.08 -0.12 0.10 | 0.01 0.05 | -1.31 -1.35", "O8 | -2.71 -1.01 -1.21 | -0.09 -0.02 -0.01 | 0.01 0.03 | -1.41 -1.41", "O9 | -2.42 1.66 -1.03 | -0.08 0.04 -0.03 | 0.00 0.03 | -1.40 -1.40", "O10 | -0.04 -3.02 0.60 | 0.01 0.01 0.00 | 0.01 0.01 | -1.37 -1.37", "Hf3 | -1.95 3.17 0.39 | 0.04 -0.04 -0.01 | 0.02 0.04 | 2.74 2.75", "O11 | -2.48 -0.95 -3.86 | -0.01 -0.01 0.01 | 0.00 0.01 | -1.41 -1.41", "Hf4 | -3.59 2.69 -2.66 | 0.00 0.00 0.00 | 0.00 0.00 | 2.78 2.77"]}, "curves_in_HSE06": {"columns": "x | Q in u½Å | the cell's energy in eV above its own minimum, of C_O–Sc_Hf(+2) | of C_O–Sc_Hf(+1). Brackets mark a point that the curve leaves out, as one charge's electrons are changing their state there or before it, and a dash one that wasn't obtained.", "points": ["-1.44 | -3.90 | 2.590 | –", "-1.06 | -2.87 | 1.402 | –", "-0.70 | -1.90 | 0.606 | (3.248)", "-0.35 | -0.94 | 0.146 | 2.145", "0.00 | 0.00 | 0.000 | 1.204", "0.25 | 0.68 | 0.073 | 0.685", "0.50 | 1.35 | 0.288 | 0.308", "0.75 | 2.03 | 0.639 | 0.078", "1.00 | 2.70 | 1.124 | 0.000", "1.34 | 3.61 | 1.986 | 0.148", "1.67 | 4.53 | 3.099 | 0.616", "2.00 | 5.41 | (4.346) | 1.426", "2.32 | 6.27 | – | 2.636"]}, "host_crystal": {"primitive_cell_Å": ["5.1136 0.0000 -0.0068", "0.0000 5.1816 0.0000", "-0.8647 0.0000 5.2237"], "supercell_matrix": [[-1, 2, -1], [1, 2, 1], [2, -1, -1]], "nearest_image_Å": 12.4, "means_over_directions_in_r²SCAN": {"optical_permittivity": 4.55, "static_permittivity": 17.6, "mean_longitudinal_optical_phonon_meV": 83}, "masses_of_one_band_and_valley_in_HSE06": {"electron": {"density_of_states": 1.6, "harmonic_mean": 1.3}, "hole": {"density_of_states": 3.1, "harmonic_mean": 2.7}}}, "notes_on_the_results": {"notes_with_values_in_HSE06_unless_they_name_another_method": ["This C_O–Sc_Hf(+2) lies 0.33 eV above the lowest that was found at that charge, and so is metastable. The level between the two charges' lowest states is at 3.11 eV from the valence band's edge.", "In C_O–Sc_Hf(+2), C has left its site.", "In the search for starts C_O–Sc_Hf(+1) had another spin within 0.1 eV, so its spin is undecided."]}, "run_times": ["HSE06 relaxation and search for lower electronic states in our DFT code, 4 runs (144 atoms): 36 to 87 s each on one H100.", "HSE06 in our DFT code: both charges' relaxations, the points of both curves, and the searches for lower electronic states (144 atoms): 324 s on one H100.", "HSE06 relaxation of the perfect supercell, and band edges in the primitive cell, in our DFT code (144 atoms): 19 s on one H200.", "HSE06 electron–phonon couplings with the band edges in our DFT code (144 atoms): 211 s on one H100.", "DD-r²SCAN in our DFT code: both charges' relaxations, the points of both curves, and the searches for lower electronic states (144 atoms): 441 s on one H100.", "DD-r²SCAN relaxation of the perfect supercell, and band edges in the primitive cell, in our DFT code (144 atoms): 17 s on one H200.", "HISS in our DFT code: both charges' relaxations, the points of both curves, and the searches for lower electronic states (144 atoms): 498 s on one H100.", "HISS relaxation of the perfect supercell, and band edges in the primitive cell, in our DFT code (144 atoms): 49 s on one H200.", "r²SCAN in our DFT code: both charges' relaxations, the points of both curves, and the searches for lower electronic states (144 atoms): 1,861 s on 32 vCPUs (AMD EPYC 9755).", "r²SCAN relaxation of the perfect supercell, and band edges in the primitive cell, in our DFT code (144 atoms): 20 s on 32 vCPUs (AMD EPYC)."]}